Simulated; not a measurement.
{"formula": "Mg3HgPo4", "space_group": "P-43m", "property": "Bader charges", "method": {"name": "r²SCAN+rVV10, with Bader's analysis of the density", "program": "our DFT code", "known_error": "In our tests on over 100 crystals, our DFT code's and VASP's mean charges of an element differed by 0.01 e in the median, and by about 0.3 e at most, in perchlorates, where our DFT code's match a calculation with all the electrons."}, "notes": ["A Bader charge is not an oxidation state: in a salt it's usually smaller, and in an alloy it also counts how the atoms share the space.", "Our own script averages the atoms' charges, and gives any maximum of the density on a bond between two like atoms of a non-metal or metalloid to those atoms.", "The values leave out spin–orbit coupling.", "The remaining notes are on the crystal's structure and ground state.", "Nearly all the compounds of Po from which the hull is built are copies of like elements' compounds, so a missing competing phase is likelier than usual.", "Without spin–orbit coupling, the gap in r²SCAN+rVV10 of a compound of Pb, Bi or Po can be far wider than the real one, as it is in PbTe and Bi₂Te₃.", "With spin–orbit coupling a gap in r²SCAN+rVV10 is usually too narrow, so it needn't be nearer the real one than the gap without."], "values": {"mean_charges_e": {"Mg": 1.56, "Hg": 0.1, "Po": -1.2}, "mean_basin_volumes_Å3": {"Mg": 8.3, "Hg": 31.9, "Po": 59.4}}, "structure": {"cell": {"a": 6.653}, "sites": [["Mg", "3c", 0, 0.5, 0.5], ["Hg", "1a", 0, 0, 0], ["Po", "4e", 0.2539, 0.2539, 0.2539]], "relaxed_in": "r²SCAN+rVV10", "starting_structure": "a guess, made by putting other elements into another crystal's structure, with its cell estimated from like compounds, by learned potentials and a fit to DFT's volumes"}, "ground_state": {"method": "r²SCAN+rVV10", "program": "our DFT code", "energy_above_hull_meV_per_atom": 21, "magnetic_order": "none"}, "run_times": {"this_property": ["Our DFT code, r²SCAN+rVV10 single point with Bader charges (8 atoms, 128 k-points): 32 s on 4 vCPUs (Intel Xeon)."]}}